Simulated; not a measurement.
{"formula": "DyVO4", "space_group": "I4_1/amd", "property": "relaxed structure and ground state", "method": {"name": "PBEsol", "program": "VASP 6.6.1", "in_general": "The crystal is relaxed with density functional theory in VASP, a plane-wave PAW code, using PBEsol, a GGA functional, with spin. DFT starts from a learned potential's guess (PET-MAD or PET-OMat) where that lies near the starting structure, and from the starting structure too where the guess goes far. A few collinear magnetic orders are tried wherever a moment survives, and the relaxation keeps the starting symmetry unless such an order lowers it. All this is at 0 K, for perfectly ordered crystals, without zero-point energy, spin–orbit coupling, a Hubbard U or long-range dispersion forces. VASP gives the energies, forces and stresses, and our own optimiser moves the atoms and the cell, with the stress corrected for the finite cutoff.", "caveats": ["Holding 4f in the core can leave false steps in formation energy against La and Lu, which keep it in the valence. We haven't measured them in PBEsol. A frozen 4f shell overstates the lanthanides' contraction. In our r²SCAN tests against measured cells, insulators' volumes were typically 2% too large with Pr or Nd and 1 to 2% too small with Dy to Tm, against 0.5% too large with Y, La or Lu.", "Our PAW files hold the 4f electrons of Dy in the core, as those of a trivalent ion, so its 4f moments and levels are left out unless a method treats that shell by name."]}, "notes": ["Dy is calculated as trivalent, with its 4f electrons held in the core, so their moment and levels are left out.", "Holding 4f in the core can leave false steps in formation energy against La and Lu, which keep it in the valence. We haven't measured them in PBEsol. A frozen 4f shell overstates the lanthanides' contraction. In our r²SCAN tests against measured cells, insulators' volumes were typically 2% too large with Pr or Nd and 1 to 2% too small with Dy to Tm, against 0.5% too large with Y, La or Lu."], "structure": {"origin_choice": 2, "cell": {"a": 7.108, "c": 6.231}, "sites": [["Dy", "4a", 0, 0.75, 0.125], ["V", "4b", 0, 0.25, 0.375], ["O", "16h", 0, 0.0655, 0.1997]], "relaxed_in": "PBEsol", "starting_structure": "a measured one from the Crystallography Open Database", "before_relaxation": {"space_group": "I4_1/amd", "origin_choice": 2, "cell": {"a": 7.143, "c": 6.313}, "sites": [["Dy", "4a", 0, 0.75, 0.125], ["V", "4b", 0, 0.25, 0.375], ["O", "16h", 0, 0.065, 0.199]]}}, "values": {"volume_Å3_per_atom": 13.12, "density_g_per_cm3": 5.85, "formation_energy_eV_per_atom": -3.111, "band_gap_eV": 2.92, "least_direct_gap_eV": 2.92, "magnetic_order_without_4f_moments": "none"}, "measured": ["Measured at an unlisted temperature: a = 7.143 Å and c = 6.313 Å (Fuess and Kallel, Journal of Solid State Chemistry 5, 11, 1972; COD 1526060). The relaxed volume is 2.3% smaller. In the measured cell, the relaxed fractional coordinates put every atom within 0.01 Å of its measured place."], "notes_on_the_results": {"notes": ["Relaxed DyVO₄: space group I4_1/amd, 12 atoms in the primitive cell, 13.12 Å³ per atom, 5.85 g/cm³", "Neighbours: Dy has 8 O (4 at 2.29 and 4 at 2.41 Å) [distorted DyO₈ triangular dodecahedron]. V has 4 O at 1.71 Å [VO₄ tetrahedron, angles 100 to 114°]. O has 1 V at 1.71 Å and 2 Dy at 2.29 and 2.41 Å. The shortest Dy–V distance is 3.12 Å, Dy–Dy 3.88 Å and V–V 3.88 Å.", "Formation energy: −3.111 eV per atom, from hcp Dy (space group P6_3/mmc), bcc V (space group Im-3m) and O₂ molecules.", "Magnetism: no moments survive from a start with parallel spins. Dy's 4f moment is left out, since its 4f electrons are held in the core.", "Band gap (PBEsol): 2.92 eV, direct, at Γ."]}, "run_times": {"this_calculation": ["VASP, PBEsol single point, 2 runs (12 atoms): 24 s (3×3×3 k-mesh, spin-polarised, light settings) and 51 s (5×5×5 k-mesh) on 16 vCPUs (Intel Xeon).", "The learned potential PET-OMat, finite-difference Hessian to precondition DFT's relaxation (12 atoms): 15 s on 4 vCPUs (AMD EPYC).", "VASP, PBEsol relaxation (12 atoms, 3×3×3 k-mesh, 4 steps): 58 s on 16 vCPUs (Intel Xeon).", "VASP, PBEsol single point with band energies (12 atoms, 4×4×4 k-mesh, bands at 69 k-points): 85 s on 16 vCPUs (AMD EPYC).", "Together these used 59 vCPU-minutes."]}}